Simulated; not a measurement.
{"formula": "Zn3Al2SeS5", "space_group": "R3", "property": "Seebeck coefficient against doping and temperature", "of": {"carriers": "holes"}, "method": {"name": "Boltzmann equation at a constant relaxation time, on HSE06's bands with spin–orbit coupling, as our own script fitted them to its levels and r²SCAN's", "program": "The DFT code and BoltzTraP2 26.3.1", "known_error": "In our only tests with gaps over 1 eV in r²SCAN, on three oxides and TiCoSb, whose gaps reach 2.2 eV, it fell short of all 14 measured coefficients, typically by a third."}, "notes": ["BoltzTraP2 interpolated the bands from 186 k-points that symmetry leaves distinct, and misses further points near the edges by about 1 meV.", "Each mass is that of one parabolic band with as many holes and the same conductivity or Seebeck coefficient.", "The values without an axis are for grains of all orientations side by side.", "While one sign of carrier conducts, the coefficient depends on how the relaxation time changes with energy, and not on its length. The second set of values has scattering in proportion to the density of states, which in doped crystals missed measurements by more, nearly always falling short, and sometimes had the wrong sign.", "The highest power factor is sought among the dopings of 10¹⁷ to 10²¹ per cm³ that give the coefficient the carriers' own sign, and leave the Fermi level within 0.5 eV of the gap.", "Doping only moves the Fermi level in the static crystal's bands, which is crude at 10²¹ per cm³. Phonon drag and polarons are left out, and whether the crystal can be so doped or so heated isn't calculated.", "The remaining notes are on the crystal's structure and ground state.", "The gap in r²SCAN is typically 20 to 30% too narrow, by our tests."], "structure": {"cell": {"a": 6.637, "c": 18.379}, "sites": [["Zn", "9b", 0.0062, 0.3238, 0], ["Al", "3a", 0, 0, 0.165], ["Al", "3a", 0, 0, 0.5028], ["Se", "3a", 0, 0, 0.9435], ["S", "3a", 0, 0, 0.2894], ["S", "3a", 0, 0, 0.6277], ["S", "9b", 0.0244, 0.336, 0.1271]], "relaxed_in": "r²SCAN", "starting_structure": "a calculated one, made by putting other elements into a structure from the Materials Project or the Crystallography Open Database and relaxing it with the learned potential PET-OMat"}, "values": {"net_doping_per_cm3": [1e+18, 1e+19, 1e+20, 1e+21], "seebeck_coefficient_microvolt_per_K": {"300 K": [595, 397, 207, 55], "600 K": [676, 478, 281, 101], "900 K": [718, 520, 322, 133]}, "seebeck_coefficient_with_scattering_by_density_of_states_microvolt_per_K": {"300 K": [549, 351, 163, 30], "600 K": [632, 434, 239, 65], "900 K": [676, 478, 281, 95]}, "seebeck_coefficient_by_axis_microvolt_per_K": {"a": {"300 K": [608, 411, 221, 69], "600 K": [696, 498, 301, 117], "900 K": [740, 541, 344, 153]}, "c": {"300 K": [590, 393, 202, 50], "600 K": [668, 470, 274, 93], "900 K": [709, 511, 313, 124]}}, "conductivity_over_relaxation_time_1e18_per_ohm_m_s": {"300 K": [0.022, 0.22, 2.2, 19], "600 K": [0.02, 0.2, 2.0, 17], "900 K": [0.018, 0.18, 1.7, 15]}, "conductivity_over_relaxation_time_by_axis_1e18_per_ohm_m_s": {"a": {"300 K": [0.0079, 0.079, 0.8, 8.7], "600 K": [0.0082, 0.082, 0.82, 8.2], "900 K": [0.0079, 0.079, 0.79, 7.6]}, "c": {"300 K": [0.051, 0.51, 5.0, 39], "600 K": [0.044, 0.44, 4.3, 35], "900 K": [0.037, 0.37, 3.6, 30]}}, "fermi_level_below_the_valence_band_top_eV": {"300 K": [-0.12, -0.06, 0.01, 0.15], "600 K": [-0.29, -0.17, -0.05, 0.13], "900 K": [-0.48, -0.3, -0.12, 0.11]}, "conductivity_mass_in_electron_masses": {"300 K": [1.3, 1.3, 1.3, 1.5], "600 K": [1.4, 1.4, 1.4, 1.7], "900 K": [1.6, 1.6, 1.6, 1.9]}, "seebeck_mass_in_electron_masses": {"300 K": [2.2, 2.2, 2.2, 1.9], "600 K": [2.1, 2.0, 2.0, 1.8], "900 K": [1.9, 1.9, 1.9, 1.7]}, "highest_power_factor_over_relaxation_time_1e10_W_per_m_K2_s": {"300 K": 10, "600 K": 21, "900 K": 29}, "doping_at_that_power_factor_per_cm3": {"300 K": 2e+20, "600 K": 4e+20, "900 K": 6e+20}, "seebeck_coefficient_at_that_power_factor_microvolt_per_K": {"300 K": 147, "600 K": 166, "900 K": 176}, "gap_of_these_bands_eV": 3.4}, "ground_state": {"method": "r²SCAN", "program": "dft", "energy_above_hull_meV_per_atom": 28, "magnetic_order": "none"}, "notes_on_the_results": {"notes": ["The bands are r²SCAN's, corrected by a fit to HSE06's own levels at 50 k-points. Near the edges the fit misses a point that is left out of it by about 1 meV, on average.", "The bands have a gap of 3.40 eV, against a gap of 2.87 eV in r²SCAN with spin–orbit coupling.", "Within 0.3 eV of their top, the valence bands have maxima at a point near k = (0.17, −0.06, 0.01) (one valley, in one spin–orbit branch), at Γ (one valley, in one spin–orbit branch, 0.04 eV lower) and at Γ (one valley, 0.28 eV lower). Here k is in the reciprocal axes of the conventional cell. Valleys with a barrier of under 15 meV between them count as one. Where the coupling parts the spins, a valley that is named for a point may lie beside it."]}, "run_times": {"this_property": ["r²SCAN+SOC single point with band energies, 5 runs (11 atoms, 50 k-points): from 9 s (bands at 4 k-points) to 31 s (bands at 35 k-points) on 16 vCPUs, summing to 1.9 min.", "Gaussian-process model of a hybrid's correction to the bands, 3 runs: 1 to 2 s each on 4 vCPUs (Intel Xeon), summing to 5 s.", "HSE06+SOC single point with band energies, 2 runs (11 atoms, 16 k-points, light settings): 5.2 min (bands at 20 k-points) and 6.8 min (bands at 26 k-points) on 16 vCPUs (Intel Xeon).", "BoltzTraP2, band interpolation and Boltzmann transport (11 atoms, 12 bands, 186 irreducible k-points): 6 s on 4 vCPUs (Intel Xeon).", "BoltzTraP2, band interpolation and search for valleys (11 atoms, 12 bands, 186 irreducible k-points): 3 s on 4 vCPUs (Intel Xeon).", "Together these used 3.7 vCPU-hours."]}}